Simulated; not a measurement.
{"title": "A matched pair for the selective deposition of HfO₂: HfCl₄, with BuSH as the inhibitor, on Cu(111) and on SiOCH", "precursor": "HfCl₄ [hafnium tetrachloride]", "inhibitor": "BuSH [butanethiol]", "co-reactant": "H₂O [water]", "series": ["Selective deposition: each precursor, after BuSH [butanethiol], on two surfaces. The first is bare Cu(111), and the second is methylated amorphous SiO₂ (a model of SiOCH), with 2.8 Si–CH₃ and 1.4 OH per nm²", "Selective deposition: HfCl₄ [hafnium tetrachloride], after each inhibitor, on two surfaces. The first is bare Cu(111), and the second is methylated amorphous SiO₂ (a model of SiOCH), with 2.8 Si–CH₃ and 1.4 OH per nm²", "Selective deposition: HfCl₄ [hafnium tetrachloride], after BuSH [butanethiol], on two surfaces. The first is bare Cu(111), and the second is each member in turn"], "method": "Plane-wave PAW DFT, on periodic slabs. Learned potentials quenched any glass and proposed the poses and paths, and r²SCAN+rVV10 refined the lowest, so it gives the structures, bond lengths and charges. The other functionals' energies are single points on those structures, with hybrids only where the slab has a gap. A lower pose or path may exist, and only a few sorts of first reaction were searched. On a layer those were up to three sorts at what is left of the surface, and one attack on the inhibitor.", "known_errors": "Such calculations failed our test of whether they predict a measured selectivity. A kinetic rule, which we fixed beforehand, turned their energies into a call of growth on one surface, on the other, or with no selectivity. It was right for 22 of 50 published cases (44%), where always saying “no selectivity” is right for 25. Of the 25 selective cases it got 6 and had 3 backwards, and it called 9 of the other 25 selective. Where all the functionals agreed it was right for 19 of 38. On 24 further cases it got 11, as does that same guess. This tests the slabs, the energies and that rule together, and says nothing of any one energy's accuracy. The simpler comparisons of rates that are given here weren't tested themselves, and neither they nor the methods' agreement should be read as a forecast of whether or where a film grows. Each surface is one small, ideal patch, which is taken to stay as it is. A rate is that of the most reactive site that was found, however scarce, so a face with few such sites can seem as reactive as one with many. Steps, grain boundaries, dirt, later reactions, the precursor's decomposition in the gas and the growth of nuclei are left out, so a ratio of first steps' rates isn't a film's selectivity. This method's transition states missed our check against measurements: r²SCAN+rVV10 put 18 of 19, mostly of small molecules on silicon and metals, lower against the gas than experiments do, and was off by 0.38 eV on average (76% of their mean size, or 3.7 decades in a rate at 250 °C), and rev-vdW-DF2 by 0.30 eV (59%). A second check judged r²SCAN+rVV10's mean errors by pass marks that we fixed beforehand. Its measurements are mostly of small molecules, and its desorptions mostly of weakly bound ones, near 200 K. The 55 free-energy barriers to desorption from metals were 22% off, mostly too high, which passes, but is no better than guessing one value for all (rev-vdW-DF2 was 30% off, mostly too low, and misses). Without Au and Ag r²SCAN+rVV10's error is 32%, which would miss. The 31 on bare oxides and graphite were 18% off, which passes (rev-vdW-DF2 was 29% off, and misses). The 20 prefactors of desorption were 1.5 decades off, mostly too high, which only just passes, but is no better than guessing one value for all. The 16 free-energy barriers to a first reaction on metals were 26% off, mostly too low, which misses (rev-vdW-DF2 was 26% off, mostly too low, and misses). The 14 free-energy barriers to a layer's decomposition on metals were 51% off, mostly too high, which misses, and is no better than guessing one value for all (rev-vdW-DF2 was 50% off, and misses). The worst was four times too high, in a perfect layer that left its fragments no free site, and 3 more layers gave no value. The 10 chances that a precursor reacts at a collision were 4.2 decades off, too high in 8, which misses, and is no better than guessing one value for all (rev-vdW-DF2 was 4.0 decades off, too high in 8, and misses). About half of those references are our estimates from the dose that saturates a face, whereas the calculation is for its best site. The 12 chances that H₂ or CH₄ reacts at a collision with a metal were 1.6 decades off, too high in 12, which passes (rev-vdW-DF2 was 1.0 decades off, too high in 10, and passes). The 43 full layers' densities were 27% off, which misses. On metals the outcome was right for 42 of 43 molecules that react on heating, and 18 of 27 that leave whole, which misses. Another 5 of its slowest cases hadn't ended. No rate was checked for a precursor of Mo, Ru or Hf, on a native oxide, or for any precursor on a layer. The SiOCH slab may not be in its lowest form. ", "definitions": "Energies are electronic ones, in eV, with no zero-point term. A binding energy, a top and a reaction energy count from the surface and the molecule apart, and are negative where they lie lower. A reaction's top is its highest saddle, or what stands in for one, and its products may lie higher still. Its barrier is that top above the whole molecule's bound state, as it's given. No barrier was searched between that state and the gas or a path's start, so the desorption barrier is taken as the binding's size. A reaction's values are those of the site where its path was followed, and its product may lie lower at another. A table of the fastest reaction's rates takes each method's own fastest at each temperature. But on a layer each reaction's way in from the gas was followed too, and gives the top where it's the harder step. A layer's loss counts from the intact layer, with any co-reactant apart. It's that of one of the better-held molecules, so a weaker one may go sooner, and the last ones later. A method that has no value for it is given r²SCAN+rVV10's in the fates. Those and the uptakes are a freshly dosed layer's, before any co-reactant. A star marks what is bound to the surface, and ·H a molecule or ligand that has taken up a hydrogen.", "rates": {"about": "Rates are by transition-state theory, from each named method's energies on r²SCAN+rVV10's structures, with a value for each temperature. The spread is the range of the methods' logarithms. rev-vdW-DF2 and optB88-vdW are close kin, so their agreement shows little. Gases are ideal, with their translation, rigid rotation, symmetry number and spin. Calculated vibrations are r²SCAN+rVV10's harmonic ones, of the whole molecule and of the surface's light atoms that it engages. A small imaginary one counts as real, and any under 50 cm⁻¹ is raised to that. Vibrations from the clean face are r²SCAN+rVV10's harmonic ones for the same sort of state without the inhibitor, so they leave out any entropy that crowding takes. Estimated vibrations come from a rule of ours, which turns a gas's rigid motions into soft vibrations and is fitted to calculated ones, so their prefactors are only typical ones. On 919 calculated states, most of them outside that fit, it misses the free energy's thermal part by 12% on average (about 13-fold in a rate at 280 °C), and by far more with bulky ligands, so it's shifted to match a like calculated state where there is one. Every site is taken to cover 0.2 nm², to match the calculated one, to ignore its neighbours and to trap each molecule that strikes it while it's empty. Desorption follows from that by detailed balance. “At once” marks a constant over kT/h, about 10¹³ s⁻¹, where this theory fails and no spread is given. A reaction's rate is how fast an unreacted site is converted for good, if that were its only reaction. A product can fall back until its by-product leaves, or until a further step uses it up, which is assumed to take a second. Only the time that a site spends unreacted is counted, so a rate can exceed that step's. A layer's group that leaves as a molecule counts as lost only once it's in the gas. An H atom that splits off an arriving molecule on a metal is assumed not to return. The rate includes the wait for a molecule, so it can't exceed the collisions, and methods that all reach that limit may still differ on the barrier. Tunnelling, other conformers and a weakly bound molecule's free gliding are left out, so the spread isn't the whole error. These are single steps on an ideal face, and not rates of growth.", "celsius": [150, 250, 350], "pressures_Pa": {"precursor": 10, "inhibitor": 100, "co-reactant": 100}}, "surfaces": {"Cu(111)": {"is": "bare Cu(111)", "work_function_eV": {"r²SCAN+rVV10": 4.93}}, "SiOCH": {"is": "methylated amorphous SiO₂ (a model of SiOCH), with 2.8 Si–CH₃ and 1.4 OH per nm²", "note": "This is one patch of 1.5 nm² of one glass, whose sites differ from each other and from other patches'. It has strained small rings, and hollows about 5 Å deep. Its methyls are all on top, where a real low-k film also has them inside, and often pores.", "slab's_band_edges_from_the_vacuum_eV": {"r²SCAN+rVV10": {"highest_filled": -7.73, "lowest_empty": -1.43}, "HSE06-D3(BJ)": {"highest_filled": -8.57, "lowest_empty": -1.24}}}}, "precursor_on_the_clean_surfaces": {"Cu(111)": {"cell": "0.88 nm², 64 atoms before the gas, 4×4 k-points and 510 eV", "whole_molecule": {"held_by": "4 bonds between its Hf and the face's Cu and 3 bonds between its Cl and the face's Cu", "shortest_distances_Å": {"its Hf to the face's Cu": 2.51, "its Cl to the face's Cu": 2.43}, "its_most_stretched_bond": "Hf–Cl, by 8%", "bader_charge_of_the_bound_molecule_e": -0.3, "binding_energy_eV": {"r²SCAN+rVV10": -1.24, "rev-vdW-DF2": -0.72, "optB88-vdW": -0.78, "spread": "0.52 eV (42%)"}, "vibrations": "calculated", "desorption": {"log10_prefactor_per_second_at_250_C": 16.5, "log10_rate_constant_per_second": {"r²SCAN+rVV10": [3.0, 5.6, 7.4], "rev-vdW-DF2": [9.2, 10.6, 11.6], "optB88-vdW": [8.5, 10.1, 11.1], "spread": [6.2, 5.0, 4.2]}}}, "fastest_reaction_by_r²SCAN+rVV10_at_250_C": {"equation": "HfCl₄ → HfCl₃* + Cl*", "doubts": ["Some of these results are doubtful; see the notes after them."], "sort": "scission of its Hf–Cl bond", "lengths_at_its_top_Å": {"Hf–Cl, parting": 2.95}, "bader_charge_of_the_gas's_atoms_at_its_end_e": -0.21, "reaction_energy_eV": {"r²SCAN+rVV10": -1.19, "rev-vdW-DF2": -0.71, "optB88-vdW": -0.77, "spread": "0.48 eV (40%)"}, "vibrations": "calculated", "log10_prefactor_per_second_at_250_C": 12.8, "notes_on_the_results": {"doubts": ["By r²SCAN+rVV10 at 250 °C its product mostly falls back, so its rate rests on the assumed further step, and would be higher if that is quicker, as when its parts move apart on the metal or one of them desorbs."]}}}, "SiOCH": {"cell": "1.45 nm², 109 atoms before the gas, 1×1 k-points and 540 eV", "whole_molecule": {"held_by": "2 bonds between its Hf and the face's O and 1 hydrogen bond between its Cl and the face's H", "shortest_distances_Å": {"its Hf to the face's O": 2.38, "its Cl to the face's H": 2.38}, "its_most_stretched_bond": "Hf–Cl, by 6%", "bader_charge_of_the_bound_molecule_e": -0.06, "binding_energy_eV": {"r²SCAN+rVV10": -0.98, "rev-vdW-DF2": -0.8, "optB88-vdW": -1.02, "HSE06-D3(BJ)": -1.08, "ωB97M-V": -1.1, "spread": "0.30 eV (31%)"}, "vibrations": "calculated", "desorption": {"log10_prefactor_per_second_at_250_C": 16.8, "log10_rate_constant_per_second": {"r²SCAN+rVV10": [6.3, 8.3, 9.6], "rev-vdW-DF2": [8.4, 10.0, 11.1], "optB88-vdW": [5.8, 7.9, 9.3], "HSE06-D3(BJ)": [5.1, 7.3, 8.8], "ωB97M-V": [4.9, 7.2, 8.7], "spread": [3.5, 2.8, 2.4]}}}, "fastest_reaction_by_r²SCAN+rVV10_at_250_C": {"equation": "O–H* + HfCl₄ → O–HfCl₃* + HCl", "sort": "exchange of its Cl with the face's O–H", "lengths_at_its_top_Å": {"O–H, parting": 1.35, "H–Cl, forming": 1.45, "Hf–O, forming": 2.02}, "reaction_energy_with_the_by_product_in_the_gas_eV": {"r²SCAN+rVV10": -0.18, "rev-vdW-DF2": -0.17, "optB88-vdW": -0.29, "HSE06-D3(BJ)": -0.32, "ωB97M-V": -0.25, "spread": "0.15 eV (83%)"}, "the_same_with_the_product_settled_to_a_lower_form_which_the_rates_do_not_use_eV": {"r²SCAN+rVV10": -0.28, "rev-vdW-DF2": -0.26, "optB88-vdW": -0.42, "HSE06-D3(BJ)": -0.46, "ωB97M-V": -0.36, "spread": "0.20 eV (71%)"}, "desorption_barrier_of_the_by_product_eV": {"r²SCAN+rVV10": 0.34, "rev-vdW-DF2": 0.27, "optB88-vdW": 0.37, "HSE06-D3(BJ)": 0.33, "ωB97M-V": 0.35, "spread": "0.10 eV (29%)"}, "vibrations": "calculated", "log10_prefactor_per_second_at_250_C": 12.4}}}, "inhibitor_on_the_clean_surfaces": {"Cu(111)": {"cell": "0.88 nm², 64 atoms before the gas, 4×4 k-points and 510 eV", "whole_molecule": {"held_by": "1 bond between its S and the face's Cu", "shortest_distances_Å": {"its S to the face's Cu": 2.34}, "bader_charge_of_the_bound_molecule_e": 0.05, "binding_energy_eV": {"r²SCAN+rVV10": -1.14, "rev-vdW-DF2": -0.9, "optB88-vdW": -1.0, "spread": "0.24 eV (21%)"}, "vibrations": "calculated", "desorption": {"log10_prefactor_per_second_at_250_C": 17.3, "log10_rate_constant_per_second": {"r²SCAN+rVV10": [4.6, 7.0, 8.7], "rev-vdW-DF2": [7.4, 9.3, 10.6], "optB88-vdW": [6.3, 8.4, 9.9], "spread": [2.8, 2.3, 1.9]}}}, "fastest_reaction_by_r²SCAN+rVV10_at_250_C": {"equation": "BuSH → SBu* + H*, by S–H scission", "doubts": ["Some of these results are doubtful; see the notes after them."], "sort": "scission of its S–H bond", "lengths_at_its_top_Å": {"S–H, parting": 1.67}, "bader_charge_of_the_gas's_atoms_at_its_end_e": -0.68, "reaction_energy_eV": {"r²SCAN+rVV10": -1.89, "rev-vdW-DF2": -1.42, "optB88-vdW": -1.44, "spread": "0.47 eV (25%)"}, "vibrations": "calculated", "log10_prefactor_per_second_at_250_C": 13.1, "notes_on_the_results": {"doubts": ["Its reaction energy is that of a lower form of the product, to which no way was calculated."]}}, "other_reactions": [{"equation": "BuSH → SH* + C₄H₉*", "doubts": ["Some of these results are doubtful; see the notes after them."], "r²SCAN+rVV10": {"reaction_energy_eV": -1.34}, "notes_on_the_results": {"doubts": ["At 250 °C its product mostly falls back.", "Its reaction energy is that of a lower form of the product, to which no way was calculated."]}}]}, "SiOCH": {"cell": "1.45 nm², 109 atoms before the gas, 1×1 k-points and 540 eV", "whole_molecule": {"held_by": "1 hydrogen bond between its S and the face's H and 1 hydrogen bond between its H and the face's O", "shortest_distances_Å": {"its S to the face's H": 2.22, "its H to the face's O": 2.27}, "bader_charge_of_the_bound_molecule_e": 0.06, "binding_energy_eV": {"r²SCAN+rVV10": -0.76, "rev-vdW-DF2": -0.75, "optB88-vdW": -0.96, "HSE06-D3(BJ)": -0.87, "ωB97M-V": -0.77, "spread": "0.21 eV (28%)"}, "vibrations": "calculated", "desorption": {"log10_prefactor_per_second_at_250_C": 16.9, "log10_rate_constant_per_second": {"r²SCAN+rVV10": [9.3, 10.8, 11.7], "rev-vdW-DF2": [9.4, 10.8, 11.8], "optB88-vdW": [6.8, 8.8, 10.1], "HSE06-D3(BJ)": [7.9, 9.6, 10.8], "ωB97M-V": [9.1, 10.6, 11.6], "spread": [2.6, 2.0, 1.7]}}}, "fastest_reaction_by_r²SCAN+rVV10_at_250_C": {"equation": "OH* + BuSH → SBu* + H₂O", "sort": "condensation of its S–H with the face's O–H group", "lengths_at_its_top_Å": {"S–H, parting": 1.76, "Si–O, parting": 1.8, "H–O, forming": 1.11, "Si–S, forming": 2.4}, "reaction_energy_with_the_by_product_in_the_gas_eV": {"r²SCAN+rVV10": 0.29, "rev-vdW-DF2": 0.25, "optB88-vdW": 0.14, "HSE06-D3(BJ)": 0.13, "ωB97M-V": 0.24, "spread": "0.16 eV (55%)"}, "desorption_barrier_of_the_by_product_eV": {"r²SCAN+rVV10": 0.32, "rev-vdW-DF2": 0.26, "optB88-vdW": 0.31, "HSE06-D3(BJ)": 0.26, "ωB97M-V": 0.28, "spread": "0.06 eV (19%)"}, "vibrations": "calculated and estimated", "log10_prefactor_per_second_at_250_C": 11.5}, "other_reactions": [{"equation": "BuSH → SBu* + H*, by S–H scission, opening one of the face's Si–O bonds", "r²SCAN+rVV10": {"reaction_energy_eV": -0.4}, "notes_on_the_results": {"doubts": ["At 250 °C its product mostly falls back."]}}]}}, "inhibitor_layers": {"Cu(111)": {"form": "a layer of C₄H₉S from BuSH, held by S–Cu bonds (BuSH → C₄H₉S* + ½ H₂)", "molecules_in_the_cell": 9, "molecules_per_nm2": 6.1, "height_Å": 7.9, "bonds_to_the_face": {"S–Cu": {"for_each_molecule": 3.0, "mean_Å": 2.31}}, "share_of_the_face_hidden_from_above": 0.97, "widest_opening_from_above_Å": 0.4, "widest_opening_with_one_missing_Å": 2.2, "energy_of_adding_the_first_eV": {"r²SCAN+rVV10": -1.59, "rev-vdW-DF2": -1.2, "optB88-vdW": -1.23, "spread": "0.39 eV (25%)"}, "loss_by_heat": {"equation": "C₄H₉S* → C₄H₉* + S*", "doubts": ["Some of these results are doubtful; see the notes after them."], "reaction_energy_eV": {"r²SCAN+rVV10": 1.39, "rev-vdW-DF2": 1.29, "optB88-vdW": 1.25, "spread": "0.14 eV (10%)"}, "vibrations": "calculated and estimated", "log10_rate_of_crossing_its_top_per_molecule_per_second": {"r²SCAN+rVV10": [-5.1, -1.6, 0.7], "rev-vdW-DF2": [-3.7, -0.5, 1.7], "optB88-vdW": [-3.4, -0.3, 1.9], "spread": [1.7, 1.3, 1.2]}, "notes_on_the_results": {"doubts": ["By r²SCAN+rVV10 at 250 °C its product mostly falls back, so its rate of crossing is an upper limit on its decomposing by this path.", "In C₄H₉S* → C₄H₉* + S* nothing was followed to the gas. Its products lie where the path ended, which may be far above their lowest places. So the molecule may decompose nearly as fast as it crosses that top."]}}, "loss_by_H₂O": {"equation": "C₄H₉S* + H₂O → BuSH + OH*", "doubts": ["Some of these results are doubtful; see the notes after them."], "reaction_energy_with_the_by_product_in_the_gas_eV": {"r²SCAN+rVV10": 1.75, "rev-vdW-DF2": 1.65, "optB88-vdW": 1.76, "spread": "0.11 eV (6%)"}, "the_same_with_the_product_settled_to_a_lower_form_which_the_rates_do_not_use_eV": {"r²SCAN+rVV10": 1.51, "rev-vdW-DF2": 1.42, "optB88-vdW": 1.52, "spread": "0.10 eV (7%)"}, "vibrations": "calculated", "notes_on_the_results": {"doubts": ["A stretch of its way has no located saddle, and a higher one may lie there.", "This is of H₂O's binding. No bound state of the whole molecule was found."]}}}, "SiOCH": {"no_layer": "No layer was built, since by r²SCAN+rVV10 the whole molecule leaves within a second even at 100 °C, and no reaction that was found would leave a lasting product within an hour at 1 kPa and up to 400 °C."}}, "precursor_on_a_full_layer": {"Cu(111)": {"note": "These take the layer as given, though r²SCAN+rVV10 doesn't show it to stay at 350 °C.", "cell": "1.48 nm², with 234 atoms in the slab and its layer, 2×2 k-points and a cutoff of 510 eV", "whole_molecule": {"held_by": "no bond or hydrogen bond, going by distances", "shortest_distances_Å": {"its Hf to an inhibitor's H": 2.91}, "height_of_its_Hf_above_the_undisturbed_layer's_highest_heavy_atom_Å": 3.7, "bader_charge_of_the_bound_molecule_e": -0.02, "binding_energy_eV": {"r²SCAN+rVV10": -0.3, "rev-vdW-DF2": -0.29, "optB88-vdW": -0.44, "spread": "0.15 eV (50%)"}, "vibrations": "estimated", "desorption": {"log10_rate_constant_per_second": {"r²SCAN+rVV10": ["at once", "at once", "at once"], "rev-vdW-DF2": ["at once", "at once", "at once"], "optB88-vdW": [12.5, "at once", "at once"]}}}, "fastest_reaction_by_r²SCAN+rVV10_at_250_C": {"equation": "HfCl₄ → HfCl₃* + Cl*", "doubts": ["Its way in between the inhibitors wasn't followed all the way from the gas, and may have a higher point.", "Some of these results are doubtful; see the notes after them."], "sort": "scission of its Hf–Cl bond", "lengths_at_its_top_Å": {"Hf–Cl, parting": 3.44}, "vibrations": "from the clean face and estimated", "log10_prefactor_per_second_at_250_C": 12.7, "notes_on_the_results": {"doubts": ["Its product is a neutral HfC₄H₉SCl₃ with no bond to the face or the layer, which could desorb. That wasn't calculated, so its rate isn't that of anything's staying, and leaves out any escape before that product falls back.", "The search moved inhibitors by up to 2.3 Å across the face, and the energies include that. No barrier to those moves was calculated, so the layer may block more than this shows.", "Other bonds changed too, or an inhibitor was pushed up, and the energies include that."]}}}}, "precursor_on_a_layer_with_one_molecule_missing": {"Cu(111)": {"note": "These take the layer as given, though r²SCAN+rVV10 doesn't show it to stay at 350 °C.", "cell": "1.48 nm², with 220 atoms in the slab and its layer, 2×2 k-points and a cutoff of 510 eV", "not_searched": ["The products of scission of its Hf–Cl bond didn't keep their bonds as DFT relaxed them."], "whole_molecule": {"held_by": "no bond or hydrogen bond, going by distances", "shortest_distances_Å": {"its Hf to an inhibitor's H": 3.04}, "height_of_its_Hf_above_the_undisturbed_layer's_highest_heavy_atom_Å": 1.5, "bader_charge_of_the_bound_molecule_e": 0.01, "binding_energy_eV": {"r²SCAN+rVV10": -0.52, "rev-vdW-DF2": -0.45, "optB88-vdW": -0.69, "spread": "0.24 eV (46%)"}, "vibrations": "estimated", "desorption": {"log10_prefactor_per_second_at_250_C": 16.5, "log10_rate_constant_per_second": {"r²SCAN+rVV10": [11.6, 12.6, "at once"], "rev-vdW-DF2": [12.4, "at once", "at once"], "optB88-vdW": [9.6, 10.9, 11.8], "spread": [2.8, null, null]}}}}}, "comparison": {"about": "These are calculated steps on ideal slabs, and no forecast of whether or where a film grows, even where the methods agree. A rule that we built on such steps called 22 of 50 published cases of selective deposition rightly (44%), where always saying “no selectivity” gets 25. What follows comes from the same states as the rates above. The precursor's uptake is how often an empty site gains it for at least a second. Where the bound molecule stays that long, every collision is assumed to count, less any that a calculated saddle before that state turns back. Otherwise it's the collisions times the chance of its likeliest reaction that leaves its central atom there. It has a range where a product can fall back or carry that atom off, or where the whole molecule, if it ignored its neighbours, would fill most sites but leaves within a second, as the further step that uses that state up takes a second or no time. Where r²SCAN+rVV10 has a by-product leave within that second, its calculated exit is the further step, and gives no range. By our own criterion the inhibitor stays where a lone molecule takes the layer's form within 100 s at 100 Pa, and then can't return to the gas within a second. A form that loses an H to a metal, or an acidic one to a bare metallic nitride's N or a metal's adsorbed O (whose hop to the metal is assumed), stays instead unless it's over 0.2 eV uphill in free energy, with that H adsorbed or gone as H₂ at 0.1 Pa, and always where we lack the H's energy. The layer is then taken to be complete, unless heat removes one of its molecules, or takes one over the top of a scission on a metal (other than a β hydrogen's), within a second, which may only thin it, and the precursor then has no rate. Nor has it where a form that wouldn't last crosses such a top, or loses one of two fragments other than H, sooner than it returns to the gas. Otherwise, where no form stays the surface is taken to be clean, though a few molecules may still break there, and where only another form does, whose layer wasn't calculated, the precursor has no rate. A layer is full by our own cut-off on what a further molecule gains, and a missing molecule's site is as it was before the inhibitor came. Further bonds, cross-links and reactions of a molecule's leftover ligands are left out, and only a few sorts of loss were searched. A form that has given off a by-product is assumed not to return, though on a hydroxylated oxide it might, by taking a neighbouring OH's proton.", "the_inhibitor's_fate": {"Cu(111)": {"r²SCAN+rVV10": ["stays", "stays", "may decompose"], "rev-vdW-DF2": ["stays", "stays", "may decompose"], "optB88-vdW": ["stays", "stays", "thins or decomposes"]}, "SiOCH": {"r²SCAN+rVV10": ["reacts too slowly to stay", "reacts too slowly to stay", "reacts too slowly to stay"], "rev-vdW-DF2": ["reacts too slowly to stay", "reacts too slowly to stay", "reacts too slowly to stay"], "optB88-vdW": ["reacts too slowly to stay", "reacts too slowly to stay", "reacts too slowly to stay"], "HSE06-D3(BJ)": ["reacts too slowly to stay", "reacts too slowly to stay", "reacts too slowly to stay"], "ωB97M-V": ["reacts too slowly to stay", "reacts too slowly to stay", "reacts too slowly to stay"]}}, "log10_of_the_precursor's_uptake_on_Cu(111)_over_that_on_SiOCH": {"without the inhibitor": {"r²SCAN+rVV10": ["-2.3 to 0.7", "-4.2 to 1.4", "-5.4 to 1.8"], "rev-vdW-DF2": ["-7.3 to 1.5", "-8.1 to 2.0", "-8.7 to 2.3"], "optB88-vdW": ["-8.0 to 0.1", "-9.0 to 0.5", "-9.5 to 1.0"], "spread": [5.7, 4.8, 4.1]}}, "at_250_C": {"the inhibitor": "By r²SCAN+rVV10, on Cu(111) the inhibitor stays, and on SiOCH it reacts too slowly to stay. On Cu(111) heat breaks up a better-held molecule of the layer in very roughly 10^2 s (C₄H₉S* → C₄H₉* + S*, +1.4 eV), though its fragments lie so high, where its path ended, that they would nearly always rejoin. What that leaves can differ from the calculated gap.", "without the inhibitor": "By r²SCAN+rVV10, on Cu(111) the precursor is taken up by reacting (HfCl₄ → HfCl₃* + Cl*), at about 10^-1 s⁻¹, or at about 10^4 s⁻¹ if that product, which can fall back, is used up at once. On SiOCH the precursor is taken up by reacting (O–H* + HfCl₄ → O–HfCl₃* + HCl), at about 10^3 s⁻¹. Its calculated uptake is left undecided between the two by all 3 methods."}}, "run_times": {"about": "Measured hours of all the calculations that this pair draws on, most of which other records share. A card is a GPU.", "programs": ["dft", "dft", "PET-MAD-S 1.6.0", "dft-python", "simple-dftd3 1.7"], "r²SCAN+rVV10": {"core_hours": 1012.2}, "rev-vdW-DF2": {"core_hours": 173.58}, "optB88-vdW": {"core_hours": 175.45}, "HSE06-D3(BJ)": {"core_hours": 0.17, "card_hours": 0.07}, "ωB97M-V": {"core_hours": 0.42, "card_hours": 0.13}, "searches, and other runs": {"core_hours": 800.49, "card_hours": 0.17}}}